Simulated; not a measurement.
{"formula": "Zr3Fe8Ge", "space_group": "R3m", "property": "relaxed structure and formation energy", "method": {"name": "r²SCAN", "program": "dft", "known_error": "On magnetic metals in our tests, it missed measured formation enthalpies by 0.08 eV per atom and volumes by 2% on average. Its competing phases and elements may have used any of our builds. Put on one zero, their energies agreed within 0.13 meV per atom in nine of ten, but about one magnetic run in fifty ended in another state."}, "notes": ["A learned potential took the relaxation's first steps, and DFT finished it. No distortion of lower symmetry was looked for, except any that an order of spins or orbitals brings, so the crystal may be unstable against one.", "The hull is built from a list of measured and predicted phases of these elements, in the same method. Most of those were relaxed by a learned potential and then loosely by DFT, which in a few left the potential's cell as it was.", "In our tests the cohesive energies of 22 transition metals missed by 0.4 eV per atom on average, and a compound carries its elements' errors in proportion.", "The states at the Fermi level are averaged over about 0.1 eV.", "A label such as Zr1 counts that element's sites, in the structure's order.", "The formation energy is relative to ω-Zr (lower in r²SCAN than its usual form), ferromagnetic bcc Fe and diamond Ge.", "Our list of phases has no other structure of this formula, so none was compared.", "r²SCAN puts the magnetic metals Cr, Fe and Co too low in energy beside many of their compounds, so one that has been made can seem unstable, most of all where that element is among its competing phases. In our tests, the formation energies of CoSb, Co₂P, Zr₂Co, HfCo₂, FeGe, FeSi and Cr₃Si lay about 0.1 to 0.2 eV per atom above measured ones, but those of Pt's alloys with Cr or Fe (CrPt₃, FePt, FePt₃ and Fe₃Pt) lay about as far below.", "r²SCAN can give a metal moments that are too large, or that the real one lacks, and can choose the wrong order."], "structure": {"cell": {"a": 4.965, "c": 24.267}, "sites": [["Zr", "3a", 0, 0, 0], ["Zr", "3a", 0, 0, 0.1279], ["Zr", "3a", 0, 0, 0.5075], ["Fe", "3a", 0, 0, 0.3151], ["Fe", "3a", 0, 0, 0.8154], ["Fe", "9b", 0.1668, 0.8332, 0.3982], ["Fe", "9b", 0.1674, 0.8326, 0.8989], ["Ge", "3a", 0, 0, 0.6305]], "relaxed_in": "r²SCAN", "before_relaxation": {"source": "a calculated one from the Alexandria database", "space_group": "R3m", "cell": {"a": 4.927, "c": 24.011}, "sites": [["Zr", "3a", 0, 0, 0], ["Zr", "3a", 0, 0, 0.1276], ["Zr", "3a", 0, 0, 0.5079], ["Fe", "3a", 0, 0, 0.3152], ["Fe", "3a", 0, 0, 0.8153], ["Fe", "9b", 0.1667, 0.8333, 0.3982], ["Fe", "9b", 0.1668, 0.8332, 0.8993], ["Ge", "3a", 0, 0, 0.6324]]}}, "values": {"formation_energy_eV_per_atom": -0.157, "energy_above_hull_meV_per_atom": 115, "cohesive_energy_eV_per_atom": 5.01, "band_gap_eV": 0.0, "states_at_fermi_level_per_eV_per_atom": 0.38, "unenhanced_sommerfeld_coefficient_mJ_per_K2_per_mol_of_atoms": 0.89, "density_g_per_cm3": 7.63, "volume_Å3_per_atom": 14.39, "magnetic_order": "ferrimagnetic", "kind_of_order_is_decided_in_this_method": true, "net_moment_μB_per_formula_unit": 15.94, "dimensions_of_bonding": 3, "is_polar": true, "nearest_neighbours_Å": {"Fe–Fe": 2.47, "Fe–Ge": 2.84, "Zr–Fe": 2.84}, "neighbours": {"Zr1": "12 Fe (3 at 2.84, 3 at 2.90 and 6 at 2.94 Å), 3 Ge at 3.00 Å and 1 Zr at 3.10 Å", "Zr2": "12 Fe (6 at 2.91 and 6 at 2.92 Å) and 4 Zr (3 at 3.08 and 1 at 3.10 Å)", "Zr3": "12 Fe (6 at 2.85, 3 at 2.93 and 3 at 3.02 Å), 1 Ge at 2.98 Å and 3 Zr at 3.08 Å", "Fe1": "6 Fe at 2.47 Å, 3 Ge at 2.90 Å and 3 Zr at 2.90 Å [icosahedron]", "Fe2": "6 Fe at 2.49 Å and 6 Zr (3 at 2.91 and 3 at 2.93 Å) [icosahedron]", "Fe3": "6 Fe (1 at 2.47, 4 at 2.48 and 1 at 2.49 Å), 1 Ge at 2.84 Å and 5 Zr (2 at 2.92, 2 at 2.94 and 1 at 3.02 Å) [icosahedron]", "Fe4": "6 Fe (3 at 2.47 and 3 at 2.49 Å), 4 Zr (1 at 2.84, 2 at 2.85 and 1 at 2.91 Å) and 2 Ge at 2.94 Å [icosahedron]", "Ge": "12 Fe (3 at 2.84, 3 at 2.90 and 6 at 2.94 Å) and 4 Zr (1 at 2.98 and 3 at 3.00 Å)"}, "lowest_mixture_of_other_formulas": [{"formula": "ZrFe5", "space_group": "F-43m", "share_of_atoms": 0.8, "formation_energy_eV_per_atom": -0.113, "structure_is_by_analogy": true}, {"formula": "Zr3Ge2", "space_group": "P4/mbm", "share_of_atoms": 0.125, "formation_energy_eV_per_atom": -0.894, "structure_is_by_analogy": true}, {"formula": "Zr5Ge4", "space_group": "P4_12_12", "share_of_atoms": 0.075, "formation_energy_eV_per_atom": -0.921, "structure_is_from": "the Materials Project"}], "energy_above_that_mixture_meV_per_atom": 115}, "run_times": {"relaxation_and_ground_state": ["The learned potential PET-OMat, first guess at the structure, which DFT may not use (12 atoms): 9 s on 4 vCPUs (Intel Xeon).", "r²SCAN single point, 2 runs (12 atoms, spin-polarised): 53 s (196 k-points, light settings) and 55 s (64 k-points) on 4 vCPUs (Intel Xeon).", "r²SCAN relaxation, 4 runs (spin-polarised): from 35 s (12 atoms, 256 k-points, 6 steps) to 2.3 min (24 atoms, 120 k-points, 7 steps) on 16 vCPUs (Intel Xeon), summing to 4.8 min.", "r²SCAN single point, 10 runs (12 atoms, light settings): from 13 s (196 k-points) to 41 s (196 k-points, spin-polarised) on 4 vCPUs (Intel Xeon), summing to 4.9 min.", "r²SCAN single point, 16 runs (spin-polarised): from 11 s (12 atoms, 500 k-points) to 2.5 min (24 atoms, 250 k-points) on 16 vCPUs, summing to 10 min.", "r²SCAN single point with band energies (12 atoms, 512 k-points, bands at 150 k-points, spin-polarised): 57 s on 16 vCPUs (Intel Xeon).", "Together these used 4.8 vCPU-hours."]}}